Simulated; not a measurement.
{"material": "YCu₅ on AlN(0001)", "family": "contacts to nitride semiconductors", "design": {"semiconductor": "AlN", "face": "(0001)", "contact": "YCu5"}, "name": "YCu₅ on AlN(0001)", "semiconductor": "AlN", "semiconductor_face": "(0001)", "contact": "YCu5", "contact_structure": "relaxed from COD 2106139", "contact_space_group": "P6/mmm", "spin": "none, so any magnetic order is left out", "terminating_element": null, "segregated_element": null, "method": "Periodic cells of alternating semiconductor and contact, each with two interfaces and its own orientation of the contact, which takes the strain. The learned potential PET-MAD chose each cell's endings and arrangement. Our DFT code then relaxed all but the semiconductor's middle in r²SCAN (PAW, 480 eV). A barrier joins r²SCAN's Fermi level to the bulk's HSE06 band edges through the electrostatic potential in that middle, with spin–orbit coupling in the valence edge. It is the named face's, and the interface energy is the mean of that face's and the opposite one's. The interface energy is against the bulk semiconductor and the strained contact, whose strain energy is the learned potential's, at the chemical potentials given, which are in the middle of any range that is left free, and against the pure element for any added atoms. That with no reservoir has each cell at the potentials that favour it least, of those that the two crystals allow. A relaxation has settled once its forces are under 0.12 eV/Å and the next step promises under 0.03 eV, or once they are under 0.35 eV/Å and two steps have gained under 0.03 eV.", "check_against_measurements": {"summary": "This method failed its comparison with measurements on such contacts. Against published electron barriers of 13 contacts on GaN and AlN, it was 1.16 eV off (root mean square), though studies of n-type and p-type layers differ by more than that among themselves. Within one study, the difference between two contacts was 1.00 eV off, which is worse than the 0.42 eV of predicting none. AlGaN₂, BN, most compounds and interface energies are unchecked. That comparison came before the search was made to favour stoichiometric faces, and a rerun of most of its cases was still worse than predicting none. The calculated gaps of GaN and AlN are 3.15 and 5.61 eV, against a measured 3.43 (Liu et al., MRS Proceedings) and 6.02 (Physical Review B 82, 075208, 2010). So these values are this method's, and aren't known to be a real contact's.", "properties": {}}, "notes": ["on this polar face the barrier is rough, as the potential's slope in the semiconductor's middle is followed in a straight line to the face", "every interface is clean and at 0 K; the search lets the outer 3 to 4 Å of each crystal mix, which for a reactive metal can take up most or all of the contact, as that may be only 11 Å thick", "the search is short and can miss the lowest arrangement, and the barriers have no image lowering or band bending", "the k-mesh is shifted to leave out the zone's centre, so states at a band's very edge aren't sampled; a negative barrier means that the Fermi level lies in the band, and its size is rough", "VASP supplied the band edges' small steps from the k-mesh to the true extrema, and the spin–orbit shift", "in choosing the cells, any more or less N than a stoichiometric face has was priced at whichever end of the semiconductor's range of chemical potentials favours it least", "the search could add or remove outer atoms, so the element that meets the contact needn't be the one that usually ends this face"], "caution": "Some of these results are doubtful; see the notes after them.", "electron_barrier_eV": 2.82, "hole_barrier_eV": 2.79, "hse06_band_gap_eV": 5.61, "interface_energy_J_per_m2": 1.54, "interface_energy_with_no_reservoir_J_per_m2": 1.68, "values_are": "means over the cells", "cells_without_a_result": 0, "barrier_standard_error_eV": 0.29, "barrier_standard_error_is": "from these cells' scatter", "chemical_potentials_against_the_elements_eV": {"Al": -1.63, "N": -1.63, "Y": -0.6, "Cu": -0.12}, "cells": [{"contact_face": "(10-10)", "contact_strains_percent": [-0.1, -6.7], "area_angstrom2": 75.2, "formula": "Al81Cu57N81Y13", "electron_barrier_eV": 2.53, "hole_barrier_eV": 3.08, "interface_energy_J_per_m2": 1.68, "rough_electron_barrier_at_the_opposite_face_eV": 2.15, "k_mesh": [4, 4, 1], "largest_force_eV_per_angstrom": 0.119, "relaxation_settled": true, "thickest_mixed_layer_angstrom": 0.0, "contact_atoms": 70, "contact_atoms_over_3.6_angstrom_from_the_semiconductors": 48, "structure_from_the_learned_potential": {"lattice_angstrom": [[9.318, 0.0, 0.0], [-4.659, 8.069, 0.0], [1.134, 1.753, 36.157]], "species": ["Cu", "Cu", "Cu", "Cu", "Cu", "Cu", "Cu", "Cu", "Cu", "Cu", "Cu", "Cu", "Cu", "Cu", "Cu", "Cu", "Y", "Cu", "Y", "Y", "Y", "Cu", "Y", "N", "N", "N", "N", "N", "N", "N", "N", "N", "Al", "Al", "Al", "Al", "Al", "Al", "Al", "Al", "Al", "N", "N", "N", "N", "N", "N", "N", "N", "N", "Al", "Al", "Al", "Al", "Al", "Al", "Al", "Al", "Al", "N", "N", "N", "N", "N", "N", "N", "N", "N", "Al", "Al", "Al", "Al", "Al", "Al", "Al", "Al", "Al", "N", "N", "N", "N", "N", "N", "N", "N", "N", "Al", "Al", "Al", "Al", "Al", "Al", "Al", "Al", "Al", "N", "N", "N", "N", "N", "N", "N", "N", "N", "Al", "Al", "Al", "Al", "Al", "Al", "Al", "Al", "Al", "N", "N", "N", "N", "N", "N", "N", "N", "N", "Al", "Al", "Al", "Al", "Al", "Al", "Al", "Al", "Al", "N", "N", "N", "N", "N", "N", "N", "N", "N", "Al", "Al", "Al", "Al", "Al", "Al", "Al", "Al", "Al", "N", "N", "N", "N", "N", "N", "N", "N", "N", "Al", "Al", "Al", "Al", "Al", "Al", "Al", "Al", "Al", "N", "N", "N", "N", "N", "N", "N", "N", "N", "Al", "Al", "Al", "Al", "Al", "Al", "Al", "Al", "Al", "Cu", "Cu", "Cu", "Cu", "Cu", "Cu", "Cu", "Cu", "Cu", "Cu", "Cu", "Cu", "Cu", "Cu", "Cu", "Cu", "Cu", "Y", "Y", "Cu", "Cu", "Y", "Y", "Cu", "Cu", "Cu", "Cu", "Cu", "Cu", "Cu", "Cu", "Cu", "Cu", "Cu", "Cu", "Cu", "Cu", "Cu", "Cu", "Y", "Y", "Y", "Y", "Cu", "Cu", "Cu", "Cu"], "cartesian_positions_angstrom": [[3.532, 0.169, -15.323], [-1.157, 4.289, -15.24], [3.548, 4.238, -15.143], [8.193, 0.213, -15.152], [4.847, 6.263, -14.909], [6.957, 2.265, -14.669], [2.333, 2.196, -14.562], [0.14, 6.232, -14.503], [4.667, 2.171, -14.456], [-0.035, 2.294, -14.442], [-2.222, 6.284, -14.302], [2.595, 6.252, -14.17], [5.911, 0.162, -14.075], [1.115, 0.246, -13.91], [5.792, 4.218, -13.902], [1.265, 4.26, -13.866], [3.643, 0.158, -12.44], [1.148, 2.11, -12.325], [-1.045, 4.402, -12.308], [7.642, 0.94, -12.104], [3.36, 3.655, -12.086], [1.334, 6.349, -12.089], [5.091, 6.376, -12.072], [7.742, 2.696, -10.419], [3.171, 5.339, -10.392], [1.595, 2.692, -10.388], [6.225, 0.002, -10.387], [4.617, 8.031, -10.375], [-0.039, 5.358, -10.342], [4.591, 2.717, -10.309], [-3.09, 5.416, -10.283], [3.127, 0.004, -10.228], [0.025, 1.806, -9.734], [1.532, 4.485, -9.733], [6.138, 1.83, -9.706], [0.012, 7.15, -9.669], [3.084, 7.123, -9.672], [3.098, 1.782, -9.625], [4.709, 4.474, -9.595], [-3.062, 7.22, -9.595], [-1.59, 4.481, -9.579], [-0.001, 1.795, -7.839], [1.558, 4.48, -7.836], [6.206, 1.795, -7.819], [3.102, 7.16, -7.801], [0.01, 7.164, -7.787], [3.1, 1.798, -7.759], [4.669, 4.486, -7.746], [-3.11, 7.181, -7.745], [-1.555, 4.477, -7.742], [6.213, -0.0, -7.179], [1.544, 2.693, -7.176], [7.764, 2.671, -7.171], [9.306, 0.008, -7.173], [3.098, 5.373, -7.165], [0.017, 5.377, -7.164], [4.658, 2.685, -7.153], [3.118, 0.002, -7.154], [-3.107, 5.389, -7.126], [-0.005, 0.004, -5.29], [-1.554, 2.682, -5.29], [-3.105, 5.382, -5.261], [3.11, -0.001, -5.276], [1.546, 2.692, -5.292], [0.005, 5.376, -5.285], [6.213, 0.002, -5.294], [4.661, 2.688, -5.277], [3.102, 5.377, -5.286], [3.104, 7.172, -4.672], [6.212, 1.79, -4.668], [4.657, 4.482, -4.667], [-3.107, 7.178, -4.668], [-0.002, 1.793, -4.669], [-1.55, 4.479, -4.67], [0.003, 7.172, -4.671], [3.104, 1.794, -4.672], [1.552, 4.481, -4.666], [3.106, 7.173, -2.781], [6.212, 1.793, -2.781], [4.659, 4.483, -2.781], [-3.106, 7.173, -2.781], [0.0, 1.793, -2.781], [-1.553, 4.483, -2.781], [0.0, 7.173, -2.781], [3.106, 1.793, -2.781], [1.553, 4.483, -2.781], [0.0, 0.0, -2.193], [-1.553, 2.69, -2.193], [-3.106, 5.38, -2.193], [3.106, 0.0, -2.193], [1.553, 2.69, -2.193], [0.0, 5.38, -2.193], [6.212, 0.0, -2.193], [4.659, 2.69, -2.193], [3.106, 5.38, -2.193], [0.0, 0.0, -0.294], [-1.553, 2.69, -0.294], [-3.106, 5.38, -0.294], [3.106, 0.0, -0.294], [1.553, 2.69, -0.294], [0.0, 5.38, -0.294], [6.212, 0.0, -0.294], [4.659, 2.69, -0.294], [3.106, 5.38, -0.294], [3.106, 7.173, 0.294], [6.212, 1.793, 0.294], [4.659, 4.483, 0.294], [-3.106, 7.173, 0.294], [0.0, 1.793, 0.294], [-1.553, 4.483, 0.294], [0.0, 7.173, 0.294], [3.106, 1.793, 0.294], [1.553, 4.483, 0.294], [3.106, 7.173, 2.193], [6.212, 1.793, 2.193], [4.659, 4.483, 2.193], [-3.106, 7.173, 2.193], [0.0, 1.793, 2.193], [-1.553, 4.483, 2.193], [0.0, 7.173, 2.193], [3.106, 1.793, 2.193], [1.553, 4.483, 2.193], [0.0, 0.0, 2.781], [-1.553, 2.69, 2.781], [-3.106, 5.38, 2.781], [3.106, 0.0, 2.781], [1.553, 2.69, 2.781], [0.0, 5.38, 2.781], [6.212, 0.0, 2.781], [4.659, 2.69, 2.781], [3.106, 5.38, 2.781], [0.001, 0.003, 4.687], [-1.552, 2.693, 4.688], [-3.106, 5.374, 4.691], [3.104, 0.003, 4.693], [1.551, 2.692, 4.688], [0.001, 5.38, 4.695], [6.213, 0.002, 4.693], [4.659, 2.688, 4.692], [3.106, 5.374, 4.691], [3.11, 7.169, 5.252], [6.217, 1.799, 5.262], [4.659, 4.479, 5.267], [-3.11, 7.168, 5.252], [-0.0, 1.797, 5.262], [-1.552, 4.481, 5.269], [-0.0, 7.176, 5.256], [3.101, 1.8, 5.262], [1.553, 4.48, 5.268], [-3.112, 7.163, 7.161], [3.114, 7.163, 7.161], [0.001, 1.8, 7.177], [0.001, 7.184, 7.178], [3.094, 1.805, 7.182], [6.225, 1.806, 7.182], [4.66, 4.472, 7.189], [-1.549, 4.482, 7.193], [1.55, 4.482, 7.193], [3.087, 0.006, 7.699], [6.232, 0.006, 7.699], [0.001, 0.005, 7.719], [0.0, 5.389, 7.73], [3.109, 5.376, 7.739], [6.21, 5.376, 7.74], [4.659, 2.677, 7.74], [1.539, 2.692, 7.767], [-1.538, 2.692, 7.768], [3.063, 0.008, 9.618], [6.253, 0.008, 9.618], [-0.0, 0.006, 9.625], [3.103, 5.366, 9.673], [6.214, 5.366, 9.674], [-0.002, 5.422, 9.67], [4.658, 2.646, 9.684], [1.521, 2.694, 9.729], [-1.522, 2.693, 9.73], [-0.001, 7.271, 10.14], [3.122, 7.168, 10.248], [-3.124, 7.169, 10.251], [4.657, 4.444, 10.272], [3.05, 1.77, 10.266], [6.265, 1.77, 10.268], [1.548, 4.501, 10.288], [-1.551, 4.499, 10.289], [-0.001, 1.75, 10.382], [-0.006, 5.826, 12.024], [4.656, 2.077, 12.09], [4.657, 6.132, 12.193], [-1.16, 8.02, 12.453], [1.145, 8.022, 12.468], [8.165, 0.109, 12.636], [1.142, 0.107, 12.64], [5.818, 4.066, 12.701], [3.495, 4.063, 12.704], [1.146, 3.896, 12.779], [-1.154, 3.9, 12.785], [2.31, 6.063, 13.078], [-2.318, 6.065, 13.106], [2.433, 1.97, 13.196], [6.876, 1.973, 13.2], [-2.318, 8.012, 14.83], [2.31, 8.009, 14.824], [0.007, 6.004, 14.791], [-0.001, 1.948, 14.774], [6.969, 3.988, 14.905], [2.34, 3.984, 14.902], [4.655, 1.932, 14.876], [4.65, 6.016, 14.914], [-2.306, 6.001, 16.41], [2.301, 5.999, 16.436], [2.314, 1.956, 16.407], [6.996, 1.968, 16.395], [-1.159, 3.987, 17.121], [3.493, 3.978, 17.126], [-1.169, 8.018, 17.114], [3.48, 8.012, 17.073], [1.162, 3.98, 17.108], [5.82, 3.986, 17.129], [1.153, 8.028, 17.097], [-3.506, 8.003, 17.081], [0.012, 6.004, 17.806], [4.639, 5.998, 17.819], [4.652, 1.965, 17.835], [0.0, 1.957, 17.743], [2.335, 5.98, 19.385], [-2.336, 5.992, 19.319], [7.016, 1.991, 19.285], [2.302, 1.961, 19.314], [0.044, 3.978, 19.369], [4.661, 3.994, 19.392], [0.004, 8.002, 19.387], [4.568, 8.019, 19.329]]}, "structure_relaxed_in_r2scan": {"lattice_angstrom": [[9.318, 0.0, 0.0], [-4.659, 8.069, 0.0], [1.146, 1.735, 36.158]], "species": ["Cu", "Cu", "Cu", "Cu", "Cu", "Cu", "Cu", "Cu", "Cu", "Cu", "Cu", "Cu", "Cu", "Cu", "Cu", "Cu", "Y", "Cu", "Y", "Y", "Y", "Cu", "Y", "N", "N", "N", "N", "N", "N", "N", "N", "N", "Al", "Al", "Al", "Al", "Al", "Al", "Al", "Al", "Al", "N", "N", "N", "N", "N", "N", "N", "N", "N", "Al", "Al", "Al", "Al", "Al", "Al", "Al", "Al", "Al", "N", "N", "N", "N", "N", "N", "N", "N", "N", "Al", "Al", "Al", "Al", "Al", "Al", "Al", "Al", "Al", "N", "N", "N", "N", "N", "N", "N", "N", "N", "Al", "Al", "Al", "Al", "Al", "Al", "Al", "Al", "Al", "N", "N", "N", "N", "N", "N", "N", "N", "N", "Al", "Al", "Al", "Al", "Al", "Al", "Al", "Al", "Al", "N", "N", "N", "N", "N", "N", "N", "N", "N", "Al", "Al", "Al", "Al", "Al", "Al", "Al", "Al", "Al", "N", "N", "N", "N", "N", "N", "N", "N", "N", "Al", "Al", "Al", "Al", "Al", "Al", "Al", "Al", "Al", "N", "N", "N", "N", "N", "N", "N", "N", "N", "Al", "Al", "Al", "Al", "Al", "Al", "Al", "Al", "Al", "N", "N", "N", "N", "N", "N", "N", "N", "N", "Al", "Al", "Al", "Al", "Al", "Al", "Al", "Al", "Al", "Cu", "Cu", "Cu", "Cu", "Cu", "Cu", "Cu", "Cu", "Cu", "Cu", "Cu", "Cu", "Cu", "Cu", "Cu", "Cu", "Cu", "Y", "Y", "Cu", "Cu", "Y", "Y", "Cu", "Cu", "Cu", "Cu", "Cu", "Cu", "Cu", "Cu", "Cu", "Cu", "Cu", "Cu", "Cu", "Cu", "Cu", "Cu", "Y", "Y", "Y", "Y", "Cu", "Cu", "Cu", "Cu"], "cartesian_positions_angstrom": [[3.521, 0.19, -15.347], [-1.162, 4.302, -15.257], [3.546, 4.267, -15.164], [8.181, 0.235, -15.158], [4.846, 6.288, -14.926], [6.953, 2.286, -14.655], [2.336, 2.223, -14.57], [0.13, 6.241, -14.529], [4.663, 2.183, -14.477], [-0.037, 2.316, -14.429], [-2.228, 6.306, -14.294], [2.602, 6.274, -14.183], [5.896, 0.18, -14.079], [1.099, 0.268, -13.895], [5.794, 4.238, -13.895], [1.274, 4.277, -13.868], [3.604, 0.17, -12.451], [1.166, 2.143, -12.321], [-1.036, 4.393, -12.323], [7.653, 0.95, -12.132], [3.418, 3.66, -12.146], [1.297, 6.366, -12.203], [5.108, 6.387, -12.081], [7.744, 2.704, -10.364], [3.174, 5.338, -10.316], [1.583, 2.686, -10.331], [6.231, 0.011, -10.321], [4.619, 8.033, -10.309], [-0.029, 5.363, -10.295], [4.599, 2.72, -10.26], [-3.09, 5.422, -10.229], [3.129, 0.006, -10.211], [0.018, 1.805, -9.725], [1.546, 4.483, -9.731], [6.148, 1.83, -9.699], [0.021, 7.156, -9.675], [3.086, 7.124, -9.662], [3.099, 1.79, -9.633], [4.704, 4.478, -9.59], [-3.066, 7.221, -9.592], [-1.582, 4.49, -9.58], [-0.005, 1.796, -7.803], [1.558, 4.479, -7.801], [6.207, 1.797, -7.783], [3.102, 7.161, -7.765], [0.008, 7.167, -7.763], [3.102, 1.798, -7.736], [4.671, 4.487, -7.714], [-3.107, 7.184, -7.719], [-1.554, 4.479, -7.72], [6.213, 0.002, -7.184], [1.544, 2.693, -7.183], [7.762, 2.675, -7.174], [9.306, 0.008, -7.177], [3.099, 5.373, -7.17], [0.018, 5.378, -7.174], [4.66, 2.686, -7.16], [3.119, 0.004, -7.162], [-3.104, 5.39, -7.136], [-0.004, 0.005, -5.275], [-1.553, 2.684, -5.274], [-3.103, 5.383, -5.25], [3.11, -0.0, -5.264], [1.548, 2.691, -5.279], [0.006, 5.378, -5.274], [6.213, 0.003, -5.278], [4.66, 2.688, -5.263], [3.102, 5.376, -5.271], [3.104, 7.172, -4.683], [6.212, 1.791, -4.678], [4.658, 4.483, -4.678], [-3.106, 7.179, -4.679], [-0.001, 1.794, -4.678], [-1.548, 4.481, -4.681], [0.004, 7.172, -4.681], [3.104, 1.794, -4.682], [1.553, 4.481, -4.678], [3.106, 7.173, -2.781], [6.212, 1.793, -2.781], [4.659, 4.483, -2.781], [-3.106, 7.173, -2.781], [0.0, 1.793, -2.781], [-1.553, 4.483, -2.781], [0.0, 7.173, -2.781], [3.106, 1.793, -2.781], [1.553, 4.483, -2.781], [0.0, 0.0, -2.193], [-1.553, 2.69, -2.193], [-3.106, 5.38, -2.193], [3.106, 0.0, -2.193], [1.553, 2.69, -2.193], [0.0, 5.38, -2.193], [6.212, 0.0, -2.193], [4.659, 2.69, -2.193], [3.106, 5.38, -2.193], [0.0, 0.0, -0.294], [-1.553, 2.69, -0.294], [-3.106, 5.38, -0.294], [3.106, 0.0, -0.294], [1.553, 2.69, -0.294], [0.0, 5.38, -0.294], [6.212, 0.0, -0.294], [4.659, 2.69, -0.294], [3.106, 5.38, -0.294], [3.106, 7.173, 0.294], [6.212, 1.793, 0.294], [4.659, 4.483, 0.294], [-3.106, 7.173, 0.294], [0.0, 1.793, 0.294], [-1.553, 4.483, 0.294], [0.0, 7.173, 0.294], [3.106, 1.793, 0.294], [1.553, 4.483, 0.294], [3.106, 7.173, 2.193], [6.212, 1.793, 2.193], [4.659, 4.483, 2.193], [-3.106, 7.173, 2.193], [0.0, 1.793, 2.193], [-1.553, 4.483, 2.193], [0.0, 7.173, 2.193], [3.106, 1.793, 2.193], [1.553, 4.483, 2.193], [0.0, 0.0, 2.781], [-1.553, 2.69, 2.781], [-3.106, 5.38, 2.781], [3.106, 0.0, 2.781], [1.553, 2.69, 2.781], [0.0, 5.38, 2.781], [6.212, 0.0, 2.781], [4.659, 2.69, 2.781], [3.106, 5.38, 2.781], [0.001, 0.004, 4.673], [-1.552, 2.693, 4.676], [-3.105, 5.372, 4.679], [3.104, 0.003, 4.681], [1.551, 2.69, 4.675], [0.001, 5.38, 4.68], [6.213, 0.001, 4.68], [4.66, 2.689, 4.679], [3.104, 5.375, 4.68], [3.112, 7.17, 5.266], [6.217, 1.799, 5.276], [4.658, 4.48, 5.281], [-3.111, 7.167, 5.265], [-0.001, 1.797, 5.278], [-1.55, 4.481, 5.284], [-0.001, 7.173, 5.27], [3.102, 1.801, 5.276], [1.551, 4.478, 5.284], [-3.114, 7.165, 7.156], [3.112, 7.163, 7.158], [0.001, 1.796, 7.176], [0.001, 7.18, 7.171], [3.095, 1.804, 7.177], [6.223, 1.807, 7.176], [4.66, 4.472, 7.185], [-1.549, 4.48, 7.188], [1.548, 4.482, 7.189], [3.087, 0.004, 7.724], [6.23, 0.007, 7.724], [-0.001, 0.002, 7.754], [-0.001, 5.386, 7.768], [3.107, 5.375, 7.768], [6.211, 5.377, 7.766], [4.658, 2.676, 7.77], [1.538, 2.691, 7.799], [-1.537, 2.69, 7.799], [3.065, 0.009, 9.608], [6.249, 0.011, 9.608], [-0.003, 0.003, 9.641], [3.101, 5.367, 9.669], [6.214, 5.367, 9.666], [-0.002, 5.415, 9.676], [4.657, 2.651, 9.685], [1.518, 2.69, 9.722], [-1.52, 2.691, 9.721], [-0.002, 7.273, 10.162], [3.11, 7.169, 10.291], [-3.116, 7.168, 10.292], [4.659, 4.451, 10.289], [3.048, 1.765, 10.292], [6.27, 1.768, 10.3], [1.551, 4.497, 10.33], [-1.558, 4.496, 10.331], [-0.004, 1.751, 10.418], [-0.005, 5.848, 12.06], [4.657, 2.087, 12.099], [4.656, 6.138, 12.187], [-1.158, 8.031, 12.469], [1.15, 8.031, 12.47], [8.167, 0.116, 12.644], [1.146, 0.103, 12.656], [5.822, 4.076, 12.686], [3.494, 4.07, 12.696], [1.153, 3.92, 12.791], [-1.154, 3.916, 12.785], [2.318, 6.076, 13.075], [-2.315, 6.075, 13.124], [2.428, 1.98, 13.191], [6.877, 1.984, 13.185], [-2.313, 8.024, 14.843], [2.308, 8.024, 14.827], [0.008, 6.017, 14.822], [-0.003, 1.961, 14.752], [6.972, 3.999, 14.899], [2.346, 3.995, 14.91], [4.654, 1.95, 14.885], [4.655, 6.023, 14.912], [-2.31, 6.008, 16.396], [2.31, 6.008, 16.424], [2.309, 1.967, 16.401], [7.003, 1.98, 16.381], [-1.16, 4.0, 17.122], [3.497, 3.983, 17.123], [-1.168, 8.028, 17.109], [3.481, 8.018, 17.07], [1.162, 3.998, 17.115], [5.821, 3.991, 17.124], [1.153, 8.038, 17.083], [-3.506, 8.012, 17.08], [0.016, 6.019, 17.81], [4.643, 6.005, 17.809], [4.653, 1.971, 17.835], [0.001, 1.968, 17.722], [2.341, 5.976, 19.365], [-2.334, 6.004, 19.29], [7.021, 2.002, 19.263], [2.3, 1.976, 19.299], [0.043, 3.98, 19.373], [4.664, 4.0, 19.386], [0.016, 8.008, 19.382], [4.571, 8.03, 19.32]]}}, {"contact_face": "(0001)", "contact_strains_percent": [-5.0, -5.0], "area_angstrom2": 58.5, "formula": "Al63Cu49N63Y12", "electron_barrier_eV": 3.11, "hole_barrier_eV": 2.5, "interface_energy_J_per_m2": 1.4, "rough_electron_barrier_at_the_opposite_face_eV": 2.25, "k_mesh": [4, 4, 1], "largest_force_eV_per_angstrom": 0.1, "relaxation_settled": true, "thickest_mixed_layer_angstrom": 2.0, "contact_atoms": 61, "contact_atoms_over_3.6_angstrom_from_the_semiconductors": 42, "structure_from_the_learned_potential": {"lattice_angstrom": [[-1.553, 8.069, 0.0], [-6.212, -5.38, 0.0], [2.086, -1.721, 37.495]], "species": ["Cu", "Cu", "Cu", "Cu", "Cu", "Cu", "Cu", "Cu", "Cu", "Y", "Y", "Cu", "Cu", "Cu", "Y", "Cu", "N", "N", "N", "N", "N", "N", "N", "Al", "Al", "Al", "Al", "Al", "Al", "Al", "N", "N", "N", "N", "N", "N", "N", "Al", "Al", "Al", "Al", "Al", "Al", "Al", "N", "N", "N", "N", "N", "N", "N", "Al", "Al", "Al", "Al", "Al", "Al", "Al", "N", "N", "N", "N", "N", "N", "N", "Al", "Al", "Al", "Al", "Al", "Al", "Al", "N", "N", "N", "N", "N", "N", "N", "Al", "Al", "Al", "Al", "Al", "Al", "Al", "N", "N", "N", "N", "N", "N", "N", "Al", "Al", "Al", "Al", "Al", "Al", "Al", "N", "N", "N", "N", "N", "N", "N", "Al", "Al", "Al", "Al", "Al", "Al", "Al", "N", "N", "N", "N", "N", "N", "N", "Al", "Al", "Al", "Al", "Al", "Al", "Al", "N", "N", "N", "N", "N", "N", "N", "Al", "Al", "Al", "Al", "Al", "Al", "Y", "Cu", "Cu", "Cu", "Cu", "Cu", "Al", "Y", "Y", "Cu", "Cu", "Cu", "Cu", "Cu", "Cu", "Cu", "Cu", "Cu", "Cu", "Y", "Y", "Y", "Cu", "Cu", "Cu", "Cu", "Cu", "Cu", "Cu", "Cu", "Cu", "Cu", "Cu", "Cu", "Cu", "Cu", "Cu", "Y", "Y", "Y", "Cu", "Cu", "Cu", "Cu", "Cu", "Cu"], "cartesian_positions_angstrom": [[-6.647, -0.023, -14.41], [-2.767, 4.917, -14.261], [-1.209, 3.114, -14.258], [-2.801, -1.356, -14.224], [-1.998, 0.862, -14.212], [-4.336, 0.454, -14.178], [-5.884, -4.099, -14.135], [-5.123, 4.482, -14.14], [-5.854, 2.222, -14.114], [-3.394, 2.826, -12.279], [-5.474, -1.55, -12.26], [-4.142, 5.514, -12.157], [-2.948, -0.064, -12.155], [-0.946, 1.5, -12.106], [-1.574, 6.594, -12.128], [-6.148, 3.742, -11.971], [-6.232, -0.023, -10.437], [-1.587, 2.643, -10.388], [-3.083, 5.411, -10.38], [-7.737, 2.649, -10.306], [-4.688, -2.649, -10.29], [-4.614, 2.712, -10.285], [-3.129, 0.006, -10.198], [-1.554, 4.446, -9.737], [-4.66, 4.516, -9.682], [-6.219, -3.607, -9.677], [-6.137, 1.776, -9.679], [-1.583, -0.884, -9.632], [-4.666, -0.857, -9.597], [-3.094, 1.767, -9.586], [-1.554, 4.474, -7.838], [-4.658, 4.495, -7.796], [-6.199, 1.782, -7.799], [-6.217, -3.592, -7.794], [-1.552, -0.902, -7.767], [-4.674, -0.889, -7.746], [-3.099, 1.795, -7.736], [-7.757, 2.684, -7.177], [-3.101, 5.37, -7.174], [-4.663, -2.695, -7.169], [-4.66, 2.7, -7.166], [-1.543, 2.695, -7.161], [-6.231, 0.001, -7.161], [-3.104, -0.004, -7.139], [-4.659, -2.693, -5.284], [-6.221, -0.001, -5.28], [-3.105, -0.003, -5.265], [-4.663, 2.692, -5.281], [0.003, -0.0, -5.289], [-1.548, 2.694, -5.279], [-3.102, 5.374, -5.288], [-6.21, -3.589, -4.672], [-1.555, 4.482, -4.665], [-4.663, -0.899, -4.672], [-6.213, 1.794, -4.671], [-1.548, -0.9, -4.673], [-3.106, 1.796, -4.673], [-4.659, 4.484, -4.672], [-6.212, -3.586, -2.781], [-1.553, 4.483, -2.781], [-4.659, -0.897, -2.781], [-6.212, 1.793, -2.781], [-1.553, -0.897, -2.781], [-3.106, 1.793, -2.781], [-4.659, 4.483, -2.781], [-4.659, -2.69, -2.193], [-6.212, 0.0, -2.193], [-3.106, 0.0, -2.193], [-4.659, 2.69, -2.193], [0.0, 0.0, -2.193], [-1.553, 2.69, -2.193], [-3.106, 5.38, -2.193], [-4.659, -2.69, -0.294], [-6.212, 0.0, -0.294], [-3.106, 0.0, -0.294], [-4.659, 2.69, -0.294], [0.0, 0.0, -0.294], [-1.553, 2.69, -0.294], [-3.106, 5.38, -0.294], [-6.212, -3.586, 0.294], [-1.553, 4.483, 0.294], [-4.659, -0.897, 0.294], [-6.212, 1.793, 0.294], [-1.553, -0.897, 0.294], [-3.106, 1.793, 0.294], [-4.659, 4.483, 0.294], [-6.212, -3.586, 2.193], [-1.553, 4.483, 2.193], [-4.659, -0.897, 2.193], [-6.212, 1.793, 2.193], [-1.553, -0.897, 2.193], [-3.106, 1.793, 2.193], [-4.659, 4.483, 2.193], [-4.659, -2.69, 2.781], [-6.212, 0.0, 2.781], [-3.106, 0.0, 2.781], [-4.659, 2.69, 2.781], [0.0, 0.0, 2.781], [-1.553, 2.69, 2.781], [-3.106, 5.38, 2.781], [-4.659, -2.684, 4.689], [-6.214, 0.0, 4.686], [-3.108, -0.0, 4.686], [-4.664, 2.686, 4.687], [0.002, -0.001, 4.686], [-1.553, 2.692, 4.685], [-3.1, 5.377, 4.686], [-6.212, -3.586, 5.261], [-1.548, 4.483, 5.274], [-4.663, -0.889, 5.271], [-6.215, 1.788, 5.272], [-1.553, -0.897, 5.261], [-3.106, 1.795, 5.262], [-4.657, 4.483, 5.261], [-4.654, 4.481, 7.158], [-6.212, -3.586, 7.167], [-1.554, -0.896, 7.164], [-3.101, 1.796, 7.167], [-4.669, -0.876, 7.192], [-6.225, 1.783, 7.194], [-1.535, 4.48, 7.196], [-4.648, -2.689, 7.731], [-3.098, 0.005, 7.733], [-0.01, 0.007, 7.738], [-4.66, 2.694, 7.744], [-3.108, 5.376, 7.748], [-1.552, 2.683, 7.743], [-6.216, 0.006, 7.793], [-4.723, -2.629, 9.592], [-4.671, 2.577, 9.61], [-3.007, 5.424, 9.611], [-3.076, -0.017, 9.657], [-0.014, 0.045, 9.673], [-1.576, 2.662, 9.686], [-6.224, 0.009, 9.852], [-6.189, -3.537, 10.216], [-4.633, -0.909, 10.231], [-1.524, -0.912, 10.233], [-3.138, 1.759, 10.234], [-6.232, 1.849, 10.278], [-1.592, 4.454, 10.287], [-4.645, 4.462, 10.81], [-5.361, -2.71, 12.671], [-2.73, 6.251, 12.691], [-4.056, 1.976, 12.703], [-6.429, 2.89, 12.702], [-2.309, 3.776, 12.714], [-3.477, -1.056, 12.772], [-6.207, 0.051, 12.956], [-1.389, 1.042, 13.132], [-4.58, 4.519, 13.769], [-3.802, 0.502, 14.827], [-1.454, 7.229, 14.839], [-0.685, 3.225, 14.865], [-5.342, 2.305, 14.878], [-2.265, 4.994, 14.888], [-3.033, 2.766, 14.901], [-5.318, -3.967, 14.903], [-4.571, -1.746, 14.912], [-2.234, -1.292, 14.937], [-4.568, 4.544, 17.015], [-6.117, 0.055, 16.918], [-1.461, 0.952, 16.954], [-1.979, 3.646, 16.994], [-3.536, -0.828, 17.008], [-6.639, 2.738, 16.987], [-4.05, 1.837, 16.986], [-5.608, -2.632, 17.007], [-2.486, 6.336, 17.002], [-3.02, 2.743, 19.092], [-4.569, -1.731, 19.084], [-1.454, 7.22, 19.082], [-2.24, 4.984, 19.084], [-3.789, 0.513, 19.093], [-5.346, -3.993, 19.076], [-5.342, 2.288, 19.09], [-0.696, 3.189, 19.073], [-2.229, -1.279, 19.089], [-4.572, 4.545, 21.134], [-6.113, 0.046, 21.151], [-1.457, 0.954, 21.198], [-2.005, 3.646, 21.184], [-3.496, -0.798, 21.166], [-6.624, 2.716, 21.19], [-4.053, 1.862, 21.238], [-5.631, -2.658, 21.12], [-2.486, 6.329, 21.183]]}, "structure_relaxed_in_r2scan": {"lattice_angstrom": [[-1.553, 8.069, 0.0], [-6.212, -5.38, 0.0], [2.089, -1.777, 37.584]], "species": ["Cu", "Cu", "Cu", "Cu", "Cu", "Cu", "Cu", "Cu", "Cu", "Y", "Y", "Cu", "Cu", "Cu", "Y", "Cu", "N", "N", "N", "N", "N", "N", "N", "Al", "Al", "Al", "Al", "Al", "Al", "Al", "N", "N", "N", "N", "N", "N", "N", "Al", "Al", "Al", "Al", "Al", "Al", "Al", "N", "N", "N", "N", "N", "N", "N", "Al", "Al", "Al", "Al", "Al", "Al", "Al", "N", "N", "N", "N", "N", "N", "N", "Al", "Al", "Al", "Al", "Al", "Al", "Al", "N", "N", "N", "N", "N", "N", "N", "Al", "Al", "Al", "Al", "Al", "Al", "Al", "N", "N", "N", "N", "N", "N", "N", "Al", "Al", "Al", "Al", "Al", "Al", "Al", "N", "N", "N", "N", "N", "N", "N", "Al", "Al", "Al", "Al", "Al", "Al", "Al", "N", "N", "N", "N", "N", "N", "N", "Al", "Al", "Al", "Al", "Al", "Al", "Al", "N", "N", "N", "N", "N", "N", "N", "Al", "Al", "Al", "Al", "Al", "Al", "Y", "Cu", "Cu", "Cu", "Cu", "Cu", "Al", "Y", "Y", "Cu", "Cu", "Cu", "Cu", "Cu", "Cu", "Cu", "Cu", "Cu", "Cu", "Y", "Y", "Y", "Cu", "Cu", "Cu", "Cu", "Cu", "Cu", "Cu", "Cu", "Cu", "Cu", "Cu", "Cu", "Cu", "Cu", "Cu", "Y", "Y", "Y", "Cu", "Cu", "Cu", "Cu", "Cu", "Cu"], "cartesian_positions_angstrom": [[-6.655, 0.058, -14.405], [-2.763, 4.981, -14.272], [-1.22, 3.198, -14.256], [-2.794, -1.286, -14.235], [-2.003, 0.934, -14.225], [-4.338, 0.528, -14.202], [-5.891, -4.008, -14.181], [-5.111, 4.548, -14.195], [-5.862, 2.298, -14.134], [-3.476, 2.855, -12.298], [-5.471, -1.424, -12.275], [-4.146, 5.568, -12.167], [-2.933, -0.005, -12.137], [-0.984, 1.652, -12.148], [-1.631, 6.766, -12.194], [-6.18, 3.918, -12.062], [-6.219, -0.019, -10.383], [-1.583, 2.655, -10.342], [-3.099, 5.416, -10.348], [-7.743, 2.643, -10.234], [-4.694, -2.652, -10.265], [-4.61, 2.712, -10.243], [-3.128, 0.006, -10.157], [-1.559, 4.465, -9.742], [-4.664, 4.516, -9.683], [-6.223, -3.606, -9.68], [-6.144, 1.778, -9.678], [-1.579, -0.887, -9.619], [-4.666, -0.866, -9.586], [-3.093, 1.776, -9.587], [-1.556, 4.479, -7.812], [-4.661, 4.499, -7.773], [-6.197, 1.785, -7.771], [-6.216, -3.586, -7.771], [-1.555, -0.904, -7.735], [-4.674, -0.89, -7.72], [-3.098, 1.796, -7.714], [-7.757, 2.687, -7.184], [-3.102, 5.37, -7.173], [-4.664, -2.694, -7.168], [-4.659, 2.702, -7.171], [-1.544, 2.698, -7.165], [-6.232, 0.003, -7.164], [-3.105, -0.001, -7.142], [-4.659, -2.692, -5.269], [-6.22, 0.001, -5.268], [-3.106, -0.001, -5.253], [-4.663, 2.695, -5.27], [0.004, 0.002, -5.278], [-1.549, 2.696, -5.268], [-3.103, 5.376, -5.274], [-6.211, -3.587, -4.679], [-1.555, 4.484, -4.672], [-4.663, -0.897, -4.679], [-6.213, 1.795, -4.679], [-1.548, -0.898, -4.681], [-3.107, 1.798, -4.681], [-4.658, 4.485, -4.678], [-6.212, -3.586, -2.781], [-1.553, 4.483, -2.781], [-4.659, -0.897, -2.781], [-6.212, 1.793, -2.781], [-1.553, -0.897, -2.781], [-3.106, 1.793, -2.781], [-4.659, 4.483, -2.781], [-4.659, -2.69, -2.193], [-6.212, 0.0, -2.193], [-3.106, 0.0, -2.193], [-4.659, 2.69, -2.193], [0.0, 0.0, -2.193], [-1.553, 2.69, -2.193], [-3.106, 5.38, -2.193], [-4.659, -2.69, -0.294], [-6.212, 0.0, -0.294], [-3.106, 0.0, -0.294], [-4.659, 2.69, -0.294], [0.0, 0.0, -0.294], [-1.553, 2.69, -0.294], [-3.106, 5.38, -0.294], [-6.212, -3.586, 0.294], [-1.553, 4.483, 0.294], [-4.659, -0.897, 0.294], [-6.212, 1.793, 0.294], [-1.553, -0.897, 0.294], [-3.106, 1.793, 0.294], [-4.659, 4.483, 0.294], [-6.212, -3.586, 2.193], [-1.553, 4.483, 2.193], [-4.659, -0.897, 2.193], [-6.212, 1.793, 2.193], [-1.553, -0.897, 2.193], [-3.106, 1.793, 2.193], [-4.659, 4.483, 2.193], [-4.659, -2.69, 2.781], [-6.212, 0.0, 2.781], [-3.106, 0.0, 2.781], [-4.659, 2.69, 2.781], [0.0, 0.0, 2.781], [-1.553, 2.69, 2.781], [-3.106, 5.38, 2.781], [-4.659, -2.684, 4.679], [-6.214, -0.001, 4.677], [-3.108, -0.0, 4.677], [-4.663, 2.686, 4.678], [0.002, -0.002, 4.676], [-1.552, 2.691, 4.675], [-3.1, 5.377, 4.677], [-6.213, -3.587, 5.268], [-1.547, 4.481, 5.284], [-4.664, -0.89, 5.281], [-6.215, 1.786, 5.28], [-1.553, -0.898, 5.268], [-3.105, 1.795, 5.27], [-4.657, 4.482, 5.268], [-4.655, 4.48, 7.154], [-6.214, -3.588, 7.159], [-1.554, -0.898, 7.158], [-3.1, 1.795, 7.162], [-4.67, -0.879, 7.188], [-6.223, 1.782, 7.186], [-1.535, 4.478, 7.191], [-4.652, -2.693, 7.747], [-3.099, 0.002, 7.748], [-0.008, 0.005, 7.754], [-4.66, 2.69, 7.761], [-3.107, 5.374, 7.763], [-1.552, 2.681, 7.768], [-6.218, 0.006, 7.819], [-4.724, -2.633, 9.599], [-4.669, 2.581, 9.615], [-3.007, 5.421, 9.618], [-3.079, -0.021, 9.652], [-0.01, 0.04, 9.661], [-1.573, 2.661, 9.689], [-6.222, 0.007, 9.838], [-6.186, -3.546, 10.252], [-4.634, -0.911, 10.24], [-1.52, -0.908, 10.252], [-3.141, 1.757, 10.267], [-6.231, 1.85, 10.311], [-1.59, 4.454, 10.32], [-4.641, 4.463, 10.819], [-5.339, -2.7, 12.692], [-2.718, 6.279, 12.698], [-4.05, 1.977, 12.714], [-6.437, 2.89, 12.711], [-2.315, 3.802, 12.741], [-3.472, -1.026, 12.781], [-6.202, 0.069, 13.03], [-1.392, 1.066, 13.157], [-4.578, 4.523, 13.831], [-3.798, 0.506, 14.862], [-1.457, 7.236, 14.876], [-0.684, 3.224, 14.893], [-5.338, 2.311, 14.925], [-2.264, 5.006, 14.926], [-3.03, 2.771, 14.934], [-5.323, -3.966, 14.935], [-4.569, -1.741, 14.941], [-2.238, -1.289, 14.968], [-4.57, 4.544, 17.043], [-6.109, 0.058, 16.972], [-1.458, 0.957, 16.976], [-1.973, 3.651, 17.022], [-3.526, -0.826, 17.037], [-6.642, 2.739, 17.026], [-4.042, 1.848, 17.021], [-5.616, -2.632, 17.03], [-2.48, 6.338, 17.04], [-3.015, 2.753, 19.132], [-4.57, -1.723, 19.112], [-1.454, 7.23, 19.127], [-2.241, 4.991, 19.124], [-3.786, 0.518, 19.126], [-5.337, -3.978, 19.117], [-5.34, 2.296, 19.129], [-0.692, 3.196, 19.111], [-2.231, -1.274, 19.126], [-4.562, 4.55, 21.159], [-6.122, 0.072, 21.189], [-1.455, 0.962, 21.206], [-1.986, 3.654, 21.244], [-3.511, -0.805, 21.214], [-6.629, 2.748, 21.249], [-4.048, 1.864, 21.279], [-5.616, -2.634, 21.181], [-2.495, 6.342, 21.243]]}}], "notes_on_the_results": {"notes": ["in 1 of its 2 cells the two crystals have mixed, so the interface isn't abrupt: the barrier there is that of the mixed layer found, and not of the contact's own crystal and face, and the interface energy includes the heat of that reaction, as far as this thin cell and short search let it go", "the search could add or remove atoms at the chemical potentials given, as if from a reservoir, and the interface energy includes what that gained; had the two crystals been their only source, with pure elements left over, the same cells would give 1.68 J/m², or less if those elements reacted in turn"]}, "run_times": ["structure search with the learned potential PET-MAD, 3 runs (187 to 255 atoms): 755 to 1,476 s each on 16 vCPUs (AMD EPYC, Intel Xeon).", "r²SCAN relaxation in our DFT code, 2 runs (187 to 232 atoms): 537 to 569 s each on 16 vCPUs (Intel Xeon).", "r²SCAN single point in our DFT code (232 atoms): 7,317 s on 16 vCPUs (Intel Xeon).", "r²SCAN single point in our DFT code (187 atoms): 263 s on 16 vCPUs (AMD EPYC)."]}